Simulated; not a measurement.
{"material": "amorphous As₂₃Te₇₇", "family": "infrared chalcogenide glasses", "design": {"base": "Te", "second": "As", "second_percent": 23, "third": null, "third_percent": 0, "fourth": null, "fourth_percent": 0}, "nominal_atomic_percent": {"As": 23.0, "Te": 77.0}, "method": "One cell of this glass. A learned potential (a NEP) made a melt of about 100 atoms at 1400 K. The DFT code then cooled it on r²SCAN+rVV10's own forces, from 1200 to 300 K at 14 K/ps under 0.3 GPa, at Γ, with large-core PAW datasets, a cutoff of 300 eV, a smearing of 0.15 eV, steps of 12 fs and a loose convergence of the electrons. It then relaxed the atoms and the volume at 0 K, with its usual datasets. One cell's values scatter about the glass's. The load was chosen to bring six trial glasses near their measured densities when a learned potential cooled them. So fast a quench leaves more disorder than a real glass has, and the composition may really crystallise or unmix. The DFT code calculated the cells in r²SCAN+rVV10 at Γ, without spin. A cell counts as relaxed if no force is over 0.15 eV/Å. A learned potential proposes how the ions follow a strain or a field, and directions in which it slides are pinned. That can leave one cell's modulus a fifth too high. The moduli are Voigt's averages, an upper bound. Neighbours are counted within 0.4 Å of the sum of their covalent radii but not across four-membered rings, and their means are over the atoms. The mean bond length averages each kind of bond's median. The formation energy is from the elements' crystals, in the same build and at the same cutoff but on their own k-meshes, with no correction. The electrons' responses are plain r²SCAN's. ε∞ and the Born charges are by perturbation theory, on a shifted 2×2×2 mesh. The spectrum is the DFT code's, of independent electrons on a 2×2×2 mesh, with the empty bands raised by HSE06's shift. Tauc's line is fitted where α is 100,000 to 400,000 per cm. The index is at 1550 nm, from that spectrum alone. The index leaves out the defects' absorption, below the Tauc gap or under 0.25 eV in r²SCAN. From that cut up to the foot of the range of Tauc's fit, or to 0.2 eV above the cut if that is higher, ε₂ is capped by a curve of Tauc's form, (1 − cut/E)², which is scaled to meet the spectrum there, so that ε₂ falls to zero with no step. That shape is a choice. The cut, and the share of ε₂ that the cap keeps, are the whole glass's. A nearly gapless cell's index can be a fifth from the others'. In plain r²SCAN this cell's gap is 0.66 eV at Γ, but 0.56 eV on the spectrum's mesh, so a gap at Γ overstates its band gap.", "check_against_measurements": "None of these values has been checked against measurements.", "atoms_in_the_cell": {"As": 22, "Te": 75}, "density_g_per_cm3": 5.381, "youngs_modulus_gpa": null, "mean_coordination": 2.289, "mean_bond_length_angstrom": 2.708, "formation_energy_ev_per_atom": 0.114, "static_dielectric_constant": 26.948, "refractive_index": 4.3, "tauc_gap_ev": 0.686, "bulk_modulus_gpa": null, "shear_modulus_gpa": null, "electronic_dielectric_constant": 16.033, "hse06_gap_between_levels_at_gamma_ev": 0.969, "failures": [], "structure_relaxed_by_dft": {"cubic_cell_side_angstrom": 15.127, "positions_angstrom": {"As": [[8.811, 11.426, 2.983], [5.577, 2.625, 15.024], [0.465, 14.741, 2.557], [3.452, 4.649, 9.33], [10.217, 9.45, 12.551], [4.17, 5.442, 1.687], [13.664, 5.936, 0.816], [6.406, 8.809, 0.551], [7.345, 13.429, 3.184], [14.233, 11.595, 13.207], [5.511, 13.925, 11.144], [5.304, 2.838, 5.967], [4.162, 6.412, 10.935], [5.542, 2.585, 11.036], [11.468, 4.613, 4.002], [5.25, 13.909, 0.089], [1.724, 2.359, 6.632], [7.916, 2.208, 11.587], [7.073, 1.72, 7.305], [13.715, 5.035, 13.558], [11.285, 0.157, 11.163], [12.381, 9.539, 6.564]], "Te": [[10.311, 6.955, 7.406], [11.826, 11.909, 14.247], [7.974, 1.77, 14.308], [0.164, 6.788, 12.391], [4.355, 0.764, 12.547], [0.194, 10.548, 8.785], [4.807, 14.498, 8.682], [13.755, 2.42, 1.044], [13.622, 4.144, 7.084], [4.216, 7.239, 14.848], [8.384, 11.072, 0.435], [14.981, 8.539, 6.82], [10.795, 3.405, 8.495], [11.307, 8.938, 10.237], [10.669, 12.506, 8.239], [8.055, 7.869, 12.625], [7.194, 11.193, 10.165], [11.855, 2.748, 10.968], [10.476, 5.177, 1.511], [8.328, 8.827, 6.758], [7.481, 2.121, 4.73], [5.6, 10.073, 12.106], [3.537, 11.989, 12.422], [9.271, 11.813, 11.918], [7.242, 7.698, 2.869], [2.734, 6.194, 7.332], [13.367, 12.036, 6.408], [11.434, 0.014, 13.783], [13.417, 13.829, 10.434], [12.457, 8.886, 4.003], [12.624, 0.994, 5.767], [4.359, 10.464, 8.089], [3.607, 0.82, 5.644], [2.135, 8.879, 10.021], [15.083, 14.019, 12.61], [11.946, 6.55, 11.485], [6.094, 7.434, 9.481], [14.883, 6.121, 8.469], [7.876, 13.905, 14.839], [0.802, 7.31, 0.294], [4.632, 7.055, 3.665], [9.335, 5.562, 11.752], [0.52, 11.299, 0.369], [4.127, 9.87, 1.098], [14.21, 6.733, 4.255], [11.413, 2.721, 14.689], [12.9, 8.382, 0.483], [5.595, 5.967, 7.173], [9.401, 5.063, 5.55], [2.685, 12.721, 8.227], [5.115, 0.792, 1.742], [1.258, 3.996, 10.728], [7.936, 14.947, 10.599], [1.626, 13.489, 4.572], [1.748, 1.9, 2.483], [1.767, 1.293, 10.112], [12.868, 12.246, 1.787], [6.753, 13.554, 5.737], [5.409, 4.722, 12.576], [15.004, 11.344, 4.198], [0.36, 3.189, 14.119], [0.175, 3.012, 4.537], [1.427, 7.733, 3.136], [10.614, 13.362, 3.014], [10.676, 0.162, 7.645], [5.617, 10.994, 5.655], [10.061, 7.853, 1.126], [0.326, 0.501, 7.886], [11.13, 1.982, 3.628], [1.778, 13.762, 0.451], [1.858, 9.748, 12.613], [6.625, 4.554, 1.405], [4.951, 12.511, 2.357], [7.892, 3.812, 8.684], [9.829, 10.988, 5.974]]}}, "notes_on_the_results": {"why_null": "Values of youngs_modulus_gpa, bulk_modulus_gpa and shear_modulus_gpa that aren't known to be sound are left out."}, "run_times": ["melt and quench on a learned NEP in LAMMPS, and an anneal on PET-MAD-S 1.6, of which only 4 hot melts are used here, 6 runs (97 to 103 atoms): 980 to 1,269 s each on 4 vCPUs (AMD EPYC).", "r²SCAN+rVV10 dynamics in the DFT code, for one of a quench's four stages, 16 runs (97 to 103 atoms): 142 to 230 s each on one H100.", "r²SCAN+rVV10 relaxation, 4 runs (97 to 103 atoms): 447 to 720 s each on 8 vCPUs (AMD EPYC, Intel Xeon).", "r²SCAN optical spectrum and HSE06 levels in the DFT code, 4 runs (97 to 103 atoms): 155 to 479 s each on 16 vCPUs (AMD EPYC, Intel Xeon).", "r²SCAN+rVV10 elastic constants in the DFT code, with the ions' moves proposed by the learned potential PET-MAD-S 1.6, 4 runs (97 to 103 atoms): 260 to 777 s each on 16 vCPUs (AMD EPYC, Intel Xeon).", "r²SCAN response to a field in the DFT code, 3 runs (97 to 103 atoms): 25 to 26 s each on one H100.", "r²SCAN+rVV10 force constants in the DFT code, along moves proposed by the learned potential PET-MAD-S 1.6, 3 runs (97 to 103 atoms): 184 to 257 s each on 16 vCPUs (AMD EPYC, Intel Xeon)."]}